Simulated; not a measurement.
{"material": "amorphous Ti₀.₈Hf₀.₂O₂ on monolayer MoS₂", "family": "amorphous insulators on monolayer channels", "design": {"channel": "MoS2", "host": "Ti", "guest": "Hf", "share": 0.2, "nitrogen": 0}, "what": "one periodic stack of amorphous Ti₀.₈Hf₀.₂O₂ and monolayer MoS₂, with two interfaces", "formula": "Hf8Mo12Ti32H8O84S24", "method": "A stack is periodic, with one perfect trigonal prismatic sheet of 12 formula units between the two faces of a film of the insulator. The film was melted and quenched alone by the learned potential PET-MAD, with every mass set to 25 u, and four hydrogens on each face, which extra anions balance (two H₂O in an oxide). Restraints kept it within 21 Å, the anions apart, and each hydrogen on an anion near its face. That potential, with D3's dispersion, laid the sheet on the film and set the stack's height. Then r²SCAN+rVV10 relaxed its atoms for up to about eight steps at Γ, and r²SCAN at one other k-point lined up the sheet and the film's middle by the potentials at their atoms. The insulator's edges are medians over 6 cells of the glass alone, which PET-MAD quenched and r²SCAN relaxed. They are from PBE0 with 1/ε∞ of exact exchange, in one snapshot of PET-MAD's zero-point and 300 K vibrations. The sheet is cut from the 2H crystal, as r²SCAN+rVV10 relaxes that. Its edges are the free sheet's in HSE06, each moved as spin–orbit coupling moves r²SCAN's. The code is our DFT code, but for the crystal, the spin–orbit shifts and the glass's ε∞, which are VASP's.", "check_against_measurements": {"summary": "This method failed its check, against 20 barriers for holes by photoemission on MoS₂ and WS₂ of one or more layers. A change of insulator was 1.31 eV off (root mean square), where 0.5 was allowed and predicting no change gives 1.28. The values were 1.0 eV off, and the worst, one each of TiO₂ and ZnO, 2.5 eV. Three changes of channel on silica were 0.95 eV off, against 0.57. Six conduction edges by internal photoemission were from 0.4 eV too low to 1.4 eV too high. These figures are from before hydrogen was tethered to the anions in the melt. The channel's gap, which the barrier for electrons subtracts, is unchecked, as are the density, the permittivity and the bonds.", "properties": {}}, "caveats": ["The barriers rest on the dipoles of the film's faces, which the potential and the assumed amount of hydrogen set, and the standard errors leave that out. The potential feels no long-range field, and nothing keeps a film unpolarised. So a stack's barriers are for the film's middle, between faces whose own can differ by 2 eV. An insulator that is grown on a sheet may meet it quite differently, and its screening of the sheet's gap isn't included.", "A stack has a gap if r²SCAN gives it over 0.3 eV at its one k-point. The others are averaged in, and the mean is unsound if they are the majority.", "By our own rule, a cell is partly crystallised if its cations' strongest Bragg peak is over half a perfect crystal's. Glassy ones have 0.15 to 0.4 of it, and some lie between.", "The hybrid's gaps of these glasses can miss those of real films by about 2 eV either way. Silica's is 9.9 eV against a measured 8.9 (Afanas'ev and Stesmans, 2000).", "The quick quench leaves defects in some films, such as molecules of water, or silicon with under four anions."], "against_photoemission": "This very pair wasn't compared. In the check's TiO₂ on monolayer MoS₂, the barrier for holes is within 0.1 eV of one group's measured value. In the check's TiO₂ on multilayer MoS₂, the barrier for holes is 2.49 eV above one group's measured value. Those two groups' measurements conflict by about 2.5 eV, once the calculated change with thickness is allowed for. This design may miss by another amount.", "this_stack": {"electron_barrier_ev": 0.302, "hole_barrier_ev": 2.415, "r2scan_gap_at_one_k_point_ev": 1.541}, "mean_of_all_stacks": {"electron_barrier_ev": 0.654, "hole_barrier_ev": 2.063, "percent_with_a_gap": 100.0}, "partly_crystallised": false, "strongest_bragg_peak_of_the_cations": 0.221, "closest_pair_across_without_hydrogen": {"atoms": "S–O", "angstrom": 2.97}, "hydrogens_on_no_anion": 0, "oxygens_with_two_or_more_hydrogens": 1, "quench_ps": 13.8, "structure_from_learned_potential": {"lattice_angstrom": [[11.0, 0.0, 0.0], [-5.5, 9.526, 0.0], [0.0, 0.0, 25.561]], "sites_fractional": [["Mo", 0.1629, 0.6483, 0.0594], ["S", 0.8301, 0.3154, 0.9985], ["S", 0.8304, 0.3165, 0.1201], ["Mo", 0.3311, 0.9822, 0.0608], ["S", 0.997, 0.6489, 0.9985], ["S", 0.996, 0.6482, 0.12], ["Mo", 0.1633, 0.1498, 0.0599], ["S", 0.83, 0.8151, 0.9987], ["S", 0.8278, 0.813, 0.1189], ["Mo", 0.3292, 0.4821, 0.0595], ["S", 0.9975, 0.1499, 0.9988], ["S", 0.9961, 0.15, 0.1203], ["Mo", 0.4963, 0.8154, 0.0597], ["S", 0.1633, 0.4824, 0.9986], ["S", 0.1631, 0.4825, 0.1203], ["Mo", 0.4966, 0.316, 0.0594], ["S", 0.1663, 0.9832, 0.0003], ["S", 0.1623, 0.9823, 0.121], ["Mo", 0.6618, 0.6472, 0.0586], ["S", 0.3295, 0.3157, 0.9988], ["S", 0.3305, 0.3167, 0.1204], ["Mo", 0.8303, 0.9826, 0.0593], ["S", 0.4946, 0.6484, 0.9986], ["S", 0.4966, 0.6488, 0.1202], ["Mo", 0.6636, 0.1493, 0.0597], ["S", 0.3299, 0.8163, 0.9991], ["S", 0.3292, 0.8141, 0.1208], ["Mo", 0.8298, 0.482, 0.0591], ["S", 0.4961, 0.1485, 0.9991], ["S", 0.4979, 0.151, 0.1208], ["Mo", 0.9966, 0.8146, 0.0594], ["S", 0.6628, 0.4814, 0.9981], ["S", 0.6634, 0.4824, 0.1199], ["Mo", 0.9969, 0.3161, 0.0594], ["S", 0.6636, 0.9823, 0.9987], ["S", 0.664, 0.9827, 0.1204], ["Ti", 0.2429, 0.9389, 0.5398], ["Ti", 0.5663, 0.4631, 0.6002], ["O", 0.2726, 0.9151, 0.3451], ["Hf", 0.3628, 0.8842, 0.4065], ["O", 0.9445, 0.073, 0.7737], ["O", 0.5533, 0.3688, 0.4569], ["O", 0.9825, 0.5096, 0.5064], ["Ti", 0.0158, 0.0614, 0.847], ["O", 0.9093, 0.3802, 0.6839], ["Ti", 0.2536, 0.3832, 0.5282], ["O", 0.0173, 0.9737, 0.9088], ["Ti", 0.3215, 0.2809, 0.7979], ["O", 0.5919, 0.98, 0.8648], ["Hf", 0.0801, 0.5849, 0.6827], ["O", 0.6077, 0.1241, 0.7704], ["Ti", 0.9519, 0.0415, 0.7047], ["O", 0.8698, 0.0858, 0.8637], ["O", 0.1056, 0.0217, 0.7069], ["O", 0.026, 0.9098, 0.8128], ["O", 0.7891, 0.1037, 0.7106], ["O", 0.2554, 0.0731, 0.4895], ["O", 0.6526, 0.3424, 0.5892], ["O", 0.9491, 0.955, 0.4642], ["Ti", 0.6485, 0.5094, 0.7796], ["Ti", 0.3447, 0.2096, 0.4412], ["O", 0.3683, 0.6652, 0.8422], ["O", 0.2444, 0.1307, 0.289], ["O", 0.8166, 0.6185, 0.8095], ["O", 0.1451, 0.5549, 0.7526], ["O", 0.4775, 0.4325, 0.2961], ["O", 0.3182, 0.372, 0.456], ["Ti", 0.2396, 0.6837, 0.8027], ["O", 0.3656, 0.0496, 0.694], ["O", 0.48, 0.9511, 0.6248], ["O", 0.6543, 0.1768, 0.663], ["Ti", 0.2899, 0.4892, 0.4085], ["O", 0.5463, 0.7978, 0.5676], ["O", 0.4801, 0.9711, 0.2348], ["Ti", 0.5728, 0.7801, 0.4171], ["Ti", 0.1631, 0.9099, 0.6729], ["O", 0.2458, 0.3978, 0.3491], ["O", 0.2352, 0.2997, 0.5877], ["O", 0.2746, 0.7845, 0.5428], ["O", 0.291, 0.3308, 0.7342], ["Ti", 0.9986, 0.7468, 0.7947], ["Ti", 0.8853, 0.2262, 0.6376], ["O", 0.0557, 0.7444, 0.7242], ["Hf", 0.4827, 0.1455, 0.6198], ["O", 0.8176, 0.848, 0.5597], ["Ti", 0.1404, 0.9602, 0.3256], ["O", 0.2652, 0.5572, 0.5375], ["O", 0.5132, 0.7813, 0.6739], ["O", 0.0291, 0.8745, 0.3852], ["O", 0.908, 0.1668, 0.4067], ["O", 0.0373, 0.2137, 0.662], ["O", 0.1771, 0.232, 0.8422], ["Ti", 0.6205, 0.5576, 0.3359], ["O", 0.0283, 0.8369, 0.2736], ["O", 0.7431, 0.0035, 0.291], ["O", 0.7513, 0.9036, 0.3915], ["O", 0.4877, 0.4746, 0.5389], ["O", 0.1047, 0.6996, 0.8369], ["O", 0.0044, 0.8493, 0.6345], ["O", 0.3533, 0.685, 0.4207], ["O", 0.7622, 0.5678, 0.5389], ["O", 0.7296, 0.2724, 0.4592], ["Ti", 0.6945, 0.8879, 0.5291], ["Ti", 0.8449, 0.4537, 0.5667], ["O", 0.9432, 0.5807, 0.6139], ["O", 0.4764, 0.0849, 0.5409], ["O", 0.5202, 0.5984, 0.3882], ["Ti", 0.639, 0.9767, 0.6613], ["O", 0.6295, 0.7309, 0.4787], ["Ti", 0.6293, 0.2967, 0.3966], ["Ti", 0.6397, 0.5485, 0.4836], ["Ti", 0.4165, 0.042, 0.7608], ["O", 0.4957, 0.4171, 0.8206], ["Ti", 0.3246, 0.2837, 0.3281], ["Hf", 0.9844, 0.7928, 0.4559], ["O", 0.0451, 0.8166, 0.534], ["O", 0.1893, 0.1477, 0.3946], ["O", 0.4652, 0.5458, 0.6394], ["O", 0.4375, 0.3041, 0.6384], ["Ti", 0.7436, 0.2788, 0.7251], ["Ti", 0.5543, 0.795, 0.8474], ["O", 0.5311, 0.9004, 0.3652], ["O", 0.6478, 0.7349, 0.888], ["O", 0.3451, 0.8597, 0.7765], ["O", 0.4632, 0.0893, 0.4333], ["Ti", 0.8852, 0.7424, 0.587], ["O", 0.7967, 0.6365, 0.4421], ["Ti", 0.7179, 0.0451, 0.3562], ["O", 0.3462, 0.1279, 0.7988], ["O", 0.7852, 0.8799, 0.6832], ["O", 0.2178, 0.5316, 0.6483], ["Ti", 0.6286, 0.6999, 0.6775], ["O", 0.4416, 0.2545, 0.3728], ["O", 0.6081, 0.6167, 0.7388], ["Ti", 0.8412, 0.9074, 0.2834], ["O", 0.2205, 0.769, 0.6497], ["Ti", 0.1687, 0.6187, 0.4907], ["O", 0.5324, 0.9093, 0.4654], ["O", 0.7196, 0.629, 0.6322], ["O", 0.7603, 0.0848, 0.5066], ["O", 0.0731, 0.2618, 0.509], ["O", 0.6735, 0.392, 0.7352], ["O", 0.6827, 0.191, 0.3578], ["O", 0.8607, 0.2996, 0.7873], ["O", 0.7049, 0.4577, 0.3593], ["Hf", 0.7647, 0.0749, 0.7995], ["Ti", 0.591, 0.0918, 0.4884], ["Hf", 0.9254, 0.2775, 0.474], ["O", 0.8961, 0.3164, 0.5764], ["O", 0.2603, 0.0108, 0.6035], ["O", 0.7312, 0.7163, 0.3004], ["Hf", 0.2776, 0.3764, 0.6596], ["O", 0.983, 0.0222, 0.3265], ["Ti", 0.9807, 0.0399, 0.4027], ["O", 0.1231, 0.463, 0.4403], ["O", 0.648, 0.8645, 0.7887], ["O", 0.8993, 0.9534, 0.2169], ["O", 0.172, 0.7719, 0.4493], ["Hf", 0.3614, 0.7296, 0.6077], ["O", 0.7686, 0.0477, 0.6097], ["H", 0.9765, 0.9406, 0.2067], ["H", 0.9888, 0.7373, 0.2782], ["H", 0.5672, 0.9828, 0.2483], ["H", 0.4254, 0.962, 0.2655], ["H", 0.5247, 0.0066, 0.8753], ["H", 0.0587, 0.915, 0.9056], ["H", 0.9609, 0.3617, 0.7832], ["H", 0.7482, 0.7781, 0.8915]]}, "structure_after_r2scan": {"lattice_angstrom": [[11.0, 0.0, 0.0], [-5.5, 9.526, 0.0], [0.0, 0.0, 25.561]], "sites_fractional": [["Mo", 0.1596, 0.6195, 0.0561], ["S", 0.8252, 0.2854, 0.9949], ["S", 0.8259, 0.2863, 0.1172], ["Mo", 0.3265, 0.9523, 0.0568], ["S", 0.9927, 0.6191, 0.9949], ["S", 0.9923, 0.6186, 0.1171], ["Mo", 0.1588, 0.1194, 0.0559], ["S", 0.8257, 0.7846, 0.9953], ["S", 0.8244, 0.784, 0.1165], ["Mo", 0.3254, 0.4522, 0.056], ["S", 0.9925, 0.1205, 0.995], ["S", 0.9926, 0.1204, 0.1166], ["Mo", 0.4924, 0.7855, 0.0563], ["S", 0.1594, 0.4531, 0.9947], ["S", 0.1592, 0.4527, 0.1171], ["Mo", 0.4921, 0.2853, 0.0559], ["S", 0.1606, 0.9523, 0.9958], ["S", 0.1584, 0.9525, 0.1176], ["Mo", 0.6581, 0.618, 0.0557], ["S", 0.3254, 0.2856, 0.9947], ["S", 0.3256, 0.2856, 0.117], ["Mo", 0.8263, 0.9527, 0.0558], ["S", 0.4912, 0.6185, 0.995], ["S", 0.4923, 0.6185, 0.1172], ["Mo", 0.6591, 0.1192, 0.0564], ["S", 0.3265, 0.7865, 0.9951], ["S", 0.3261, 0.7853, 0.1177], ["Mo", 0.8255, 0.4523, 0.0559], ["S", 0.4922, 0.1181, 0.9952], ["S", 0.4929, 0.1197, 0.1175], ["Mo", 0.9923, 0.7851, 0.0562], ["S", 0.6586, 0.4517, 0.9946], ["S", 0.6586, 0.4519, 0.117], ["Mo", 0.9925, 0.2865, 0.0559], ["S", 0.6591, 0.9528, 0.9952], ["S", 0.6599, 0.9523, 0.1173], ["Ti", 0.232, 0.9355, 0.5393], ["Ti", 0.5285, 0.4622, 0.5975], ["O", 0.2792, 0.9358, 0.3477], ["Hf", 0.3501, 0.8873, 0.4106], ["O", 0.943, 0.077, 0.7674], ["O", 0.5557, 0.3768, 0.4558], ["O", 0.9855, 0.5193, 0.5012], ["Ti", 0.0194, 0.0712, 0.843], ["O", 0.9153, 0.3987, 0.6809], ["Ti", 0.2339, 0.3874, 0.5285], ["O", 0.9855, 0.9585, 0.9011], ["Ti", 0.331, 0.2988, 0.7993], ["O", 0.6033, 0.0026, 0.8601], ["Hf", 0.0892, 0.5931, 0.69], ["O", 0.6111, 0.1284, 0.7613], ["Ti", 0.9457, 0.0544, 0.6975], ["O", 0.8789, 0.1068, 0.8577], ["O", 0.1039, 0.0403, 0.6936], ["O", 0.0541, 0.939, 0.8052], ["O", 0.7884, 0.1132, 0.7005], ["O", 0.2579, 0.0741, 0.4909], ["O", 0.629, 0.367, 0.5777], ["O", 0.9328, 0.9449, 0.4648], ["Ti", 0.6579, 0.529, 0.7796], ["Ti", 0.349, 0.2095, 0.4426], ["O", 0.3766, 0.6821, 0.8461], ["O", 0.2467, 0.1562, 0.2925], ["O", 0.8235, 0.6434, 0.81], ["O", 0.1491, 0.5643, 0.7591], ["O", 0.5003, 0.4659, 0.3146], ["O", 0.3076, 0.3561, 0.4631], ["Ti", 0.2449, 0.6978, 0.8088], ["O", 0.364, 0.0524, 0.6943], ["O", 0.4793, 0.962, 0.6268], ["O", 0.6675, 0.2104, 0.654], ["Ti", 0.3026, 0.4949, 0.4181], ["O", 0.576, 0.8187, 0.5875], ["O", 0.4718, 0.9669, 0.2476], ["Ti", 0.5665, 0.7957, 0.4302], ["Ti", 0.1636, 0.9167, 0.6721], ["O", 0.2514, 0.41, 0.3584], ["O", 0.2885, 0.3324, 0.5845], ["O", 0.2806, 0.7925, 0.5453], ["O", 0.2875, 0.3404, 0.7361], ["Ti", 0.0089, 0.7654, 0.7966], ["Ti", 0.8779, 0.2443, 0.6308], ["O", 0.0654, 0.7583, 0.7271], ["Hf", 0.4806, 0.1584, 0.6195], ["O", 0.8531, 0.8856, 0.5657], ["Ti", 0.1509, 0.9874, 0.3331], ["O", 0.2692, 0.5698, 0.5478], ["O", 0.5078, 0.789, 0.6809], ["O", 0.0341, 0.8761, 0.389], ["O", 0.9603, 0.1978, 0.4231], ["O", 0.0376, 0.2332, 0.6555], ["O", 0.1847, 0.2374, 0.8438], ["Ti", 0.6602, 0.5738, 0.3533], ["O", 0.0373, 0.8622, 0.2797], ["O", 0.7129, 0.9439, 0.2841], ["O", 0.7276, 0.9302, 0.3946], ["O", 0.5064, 0.5206, 0.5327], ["O", 0.1097, 0.7177, 0.841], ["O", 1.0, 0.8259, 0.6364], ["O", 0.3343, 0.6829, 0.4348], ["O", 0.7919, 0.6102, 0.5165], ["O", 0.734, 0.2806, 0.4595], ["Ti", 0.7235, 0.9199, 0.5424], ["Ti", 0.8217, 0.4651, 0.5533], ["O", 0.9157, 0.579, 0.6029], ["O", 0.4895, 0.1005, 0.5427], ["O", 0.5136, 0.5975, 0.4124], ["Ti", 0.6344, 0.9697, 0.6532], ["O", 0.6472, 0.7764, 0.488], ["Ti", 0.63, 0.2814, 0.3944], ["Ti", 0.6211, 0.5569, 0.4751], ["Ti", 0.4197, 0.0508, 0.7606], ["O", 0.5022, 0.445, 0.8196], ["Ti", 0.3376, 0.3059, 0.3328], ["Hf", 0.9581, 0.7804, 0.4555], ["O", 0.0427, 0.8232, 0.5331], ["O", 0.1944, 0.1459, 0.3944], ["O", 0.4494, 0.5536, 0.6417], ["O", 0.437, 0.3088, 0.6467], ["Ti", 0.7447, 0.2913, 0.72], ["Ti", 0.5643, 0.813, 0.8484], ["O", 0.4808, 0.8533, 0.3628], ["O", 0.6644, 0.7665, 0.8904], ["O", 0.3443, 0.8686, 0.7781], ["O", 0.4635, 0.0986, 0.4351], ["Ti", 0.883, 0.743, 0.5853], ["O", 0.7665, 0.6537, 0.4212], ["Ti", 0.653, 0.9914, 0.3414], ["O", 0.3659, 0.1536, 0.7973], ["O", 0.7838, 0.888, 0.6756], ["O", 0.2146, 0.5328, 0.6536], ["Ti", 0.6232, 0.7061, 0.672], ["O", 0.4457, 0.2551, 0.374], ["O", 0.6244, 0.6294, 0.7325], ["Ti", 0.8549, 0.8992, 0.2833], ["O", 0.2193, 0.7682, 0.6504], ["Ti", 0.1813, 0.6332, 0.4941], ["O", 0.5124, 0.9159, 0.4655], ["O", 0.6975, 0.6309, 0.6202], ["O", 0.7567, 0.0864, 0.5048], ["O", 0.0526, 0.2622, 0.5341], ["O", 0.6818, 0.4059, 0.7379], ["O", 0.6679, 0.1615, 0.3575], ["O", 0.8627, 0.3071, 0.7813], ["O", 0.7201, 0.4427, 0.3592], ["Hf", 0.7678, 0.0843, 0.7946], ["Ti", 0.5942, 0.1028, 0.4891], ["Hf", 0.9306, 0.2933, 0.4843], ["O", 0.8633, 0.3215, 0.5683], ["O", 0.2585, 0.0146, 0.6033], ["O", 0.7618, 0.7142, 0.3106], ["Hf", 0.264, 0.3697, 0.6615], ["O", 0.9706, 0.0275, 0.3319], ["Ti", 0.9804, 0.0516, 0.4063], ["O", 0.1428, 0.453, 0.4609], ["O", 0.6491, 0.8729, 0.7875], ["O", 0.909, 0.951, 0.2167], ["O", 0.1678, 0.7808, 0.4536], ["Hf", 0.359, 0.726, 0.612], ["O", 0.7781, 0.0675, 0.6028], ["H", 0.9934, 0.9543, 0.2041], ["H", 0.0055, 0.7634, 0.2827], ["H", 0.5144, 0.9093, 0.2435], ["H", 0.393, 0.9172, 0.2709], ["H", 0.6354, 0.0424, 0.8946], ["H", 0.0406, 0.9143, 0.9082], ["H", 0.9625, 0.3744, 0.7812], ["H", 0.7645, 0.8112, 0.897]]}, "definitions": "The barrier for holes is the channel's valence edge less the insulator's, and that for electrons is the insulator's conduction edge less the channel's. By our own rule, the glass's valence edge passes over one filled level for every 20 anions, which in oxides usually puts it 0.2 to 0.7 eV under the highest, and with nitrogen can put it further. Its conduction edge passes over up to as many empty levels that are spread over fewer than ten atoms.", "run_times": ["r²SCAN and HSE06 on the channel in our DFT code, 2 runs (3 to 12 atoms): 8 to 30 s each on 16 vCPUs (AMD EPYC, Intel Xeon).", "melt, quench and vibrations of the glass with PET-MAD, 6 runs (105 atoms): 1,801 to 2,863 s each on 4 vCPUs (AMD EPYC).", "r²SCAN relaxation of the glass in our DFT code, 6 runs (105 atoms): 238 to 705 s each on 16 vCPUs (AMD EPYC, Intel Xeon).", "levels of the glass in our DFT code, once with HSE06 and twice with dielectric-dependent PBE0, 6 runs (105 atoms): 349 to 1,155 s each on 16 vCPUs (AMD EPYC, Intel Xeon).", "melt and quench of the film with PET-MAD, 16 runs (132 atoms): 1,575 to 3,360 s each on 4 vCPUs (AMD EPYC).", "relaxation of the sheet on the film with PET-MAD and D3, 16 runs (168 atoms): 433 to 799 s each on 4 vCPUs (AMD EPYC).", "r²SCAN+rVV10 relaxation of the stack in our DFT code, 16 runs (168 atoms): 80 to 182 s each on 16 vCPUs (AMD EPYC, Intel Xeon)."]}